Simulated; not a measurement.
{"formula": "Ag2GeSiS4", "space_group": "Pmn2_1", "property": "orbital make-up of the electronic states", "method": {"name": "r²SCAN, with Löwdin's projections of the states", "program": "our DFT code", "known_error": "In our tests on 61 crystals, our DFT code and VASP agreed within 0.05 eV on a centre and 1 point on a share nine times in ten, but another choice of orbitals often changes a share by 10 to 60% of itself, and typically moves a centre by 0.1 eV, or by 0.3 for an early metal's d and 0.7 for a metal's p."}, "notes": ["Our DFT code projects the states on free atoms' orbitals, made orthogonal by Löwdin's method, and our own script averages over energy, so counts and shares are approximate.", "A shell's centre is the mean energy of the middle 80% of its filled states, over all its element's atoms, and its marks are the means around their 10% and 90% points. Its count includes its share of the bonds, so a formally empty shell has one too.", "The shares of the highest filled and the lowest empty state are means over any states that are degenerate with them. Those within 0.3 eV can differ, since a flatter band nearby can outweigh that state.", "The rest of the states lies in shells that aren't named, such as most elements' outer s, or in no orbital, as between the atoms. Most metals' empty p shells aren't projected on, so their neighbours' counts and shares take in part of that weight.", "The remaining notes are on the crystal's structure and ground state.", "r²SCAN puts Cu's and Ag's filled d levels too high, so such a compound's gap is typically 0.6 to 1.1 eV too narrow, and can close."], "values": {"filled_shells": {"Ag 4d": {"electrons_per_atom": 9.8, "centre_eV": -3.01, "lower_mark_eV": -4.4, "upper_mark_eV": -1.3}, "Ge 4s": {"electrons_per_atom": 1.8, "centre_eV": -6.61, "lower_mark_eV": -11.2, "upper_mark_eV": -0.9}, "Ge 4p": {"electrons_per_atom": 1.9, "centre_eV": null, "lower_mark_eV": null, "upper_mark_eV": -0.8}, "Si 3p": {"electrons_per_atom": 2.2, "centre_eV": null, "lower_mark_eV": null, "upper_mark_eV": -2.0}, "S 3p": {"electrons_per_atom": 4.7, "centre_eV": -3.21, "lower_mark_eV": -6.3, "upper_mark_eV": -0.6}}, "shares_within_0.3_eV_of_the_valence_band_top_percent": {"S 3p": 65, "Ag 4d": 19, "Ge 4p": 6, "Ge 4s": 5, "Si 3p": 1, "the rest": 4}, "shares_within_0.3_eV_of_the_conduction_band_bottom_percent": {"Ge 4p": 48, "S 3p": 14, "Si 3p": 8, "Ag 4d": 2, "Ge 4s": 2, "the rest": 26}, "shares_of_the_highest_filled_state_percent": {"S 3p": 65, "Ag 4d": 11, "Ge 4s": 10, "Ge 4p": 10, "Si 3p": 1, "the rest": 3}, "shares_of_the_lowest_empty_state_percent": {"Ge 4p": 54, "S 3p": 12, "Si 3p": 6, "Ag 4d": 2, "Ge 4s": 2, "the rest": 25}}, "structure": {"cell": {"a": 8.786, "b": 6.511, "c": 6.09}, "sites": [["Ag", "4b", 0.2518, 0.1948, 0], ["Ge", "2a", 0, 0.2856, 0.4673], ["Si", "2a", 0, 0.6555, 0.9978], ["S", "2a", 0, 0.3481, 0.8667], ["S", "2a", 0, 0.6392, 0.3556], ["S", "4b", 0.2039, 0.8063, 0.9109]], "relaxed_in": "r²SCAN", "starting_structure": "a calculated one from the Alexandria database"}, "ground_state": {"method": "r²SCAN", "program": "our DFT code", "energy_above_hull_meV_per_atom": 40, "magnetic_order": "none"}, "notes_on_the_results": {"notes": ["Part of Ge 4p lies far down, among the s bands, which pull its lower mark down to −12.2 eV, and can pull its centre too, which comes out at −4.29 eV, so neither is given as a value.", "Part of Si 3p lies far down, among the s bands, which pull its lower mark down to −13.4 eV, and can pull its centre too, which comes out at −7.20 eV, so neither is given as a value.", "Energies are from the valence-band top, and states are counted down to −12 eV, or −17 for Ge 4s, Ge 4p, Si 3p and S 3p. A shell may have gaps between its marks, so its centre is a mean and needn't be a level. Weight in a distant band can pull a mark far out, and the centre too."]}, "run_times": {"this_property": ["Our DFT code, r²SCAN single point with density of states (16 atoms, 48 k-points, 567-point k-mesh for the density of states): 40 s on 16 vCPUs (AMD EPYC)."]}}